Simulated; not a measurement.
{"formula": "Cs2Tl2IrO4", "space_group": "C2/m", "property": "relaxed structure and formation energy", "method": {"name": "r²SCAN+rVV10", "program": "our DFT code"}, "notes": ["A learned potential took the relaxation's first steps, and DFT finished it. No distortion of lower symmetry was looked for, except any that an order of spins or orbitals brings, so the crystal may be unstable against one.", "The values with spin–orbit coupling rest on a further run, with no atom moved and the spins started along c. All the others leave it out. In our tests on six compounds, our DFT code and VASP differed by 0.01 eV per atom on average in the coupling's effect on the formation energy.", "The hull is built from a list of measured and predicted phases of these elements, in the same method. Most of those were relaxed by a learned potential and then loosely by DFT, which in a few left the potential's cell as it was.", "In our tests the cohesive energies of 22 transition metals missed by 0.4 eV per atom on average, and a compound carries its elements' errors in proportion.", "Without spin–orbit coupling, which lowers free atoms of Tl, Pb, Bi and Po, the cohesive energy is too high.", "The formation energy is relative to bcc Cs, hcp Tl, fcc Ir and O₂ molecules.", "Our list of phases has no other structure of this formula, so none was compared.", "Its gap is called direct or indirect in the zone of the magnetic cell, which is twice as large as the crystal's primitive cell and folds its bands.", "Without a U, the gap in r²SCAN+rVV10 of a compound with moments on an open d shell can be several times too narrow.", "With spin–orbit coupling a gap in r²SCAN+rVV10 is usually too narrow, so it needn't be nearer the real one than the gap without.", "The magnetic orders were compared without spin–orbit coupling, which is strong on Ir, and can change which is lowest.", "r²SCAN+rVV10 can choose the wrong magnetic order, or give one to a crystal that really has none."], "structure": {"cell": {"a": 10.739, "b": 6.369, "c": 6.698, "beta": 118.22}, "sites": [["Cs", "4i", 0.3853, 0, 0.161], ["Tl", "4i", 0.1723, 0, 0.5523], ["Ir", "2a", 0, 0, 0], ["O", "8j", 0.1151, 0.2088, 0.2119]], "relaxed_in": "r²SCAN+rVV10", "before_relaxation": {"source": "a calculated one, made by putting other elements into a structure from the Materials Project or the Crystallography Open Database and relaxing it with the learned potential PET-OMat", "space_group": "C2/m", "cell": {"a": 11.141, "b": 6.711, "c": 6.753, "beta": 114.17}, "sites": [["Cs", "4i", 0.3807, 0, 0.1422], ["Tl", "4i", 0.1648, 0, 0.5234], ["Ir", "2a", 0, 0, 0], ["O", "8j", 0.1056, 0.2028, 0.2001]]}}, "values": {"formation_energy_eV_per_atom": -1.072, "energy_above_hull_meV_per_atom": 51, "cohesive_energy_eV_per_atom": 3.88, "band_gap_eV": 0.9, "gap_is_direct": false, "least_direct_gap_eV": 0.92, "density_g_per_cm3": 7.66, "volume_Å3_per_atom": 22.43, "magnetic_order": "antiferromagnetic", "kind_of_order_is_decided_in_this_method": true, "net_moment_μB_per_formula_unit": 0.0, "formation_energy_with_spin_orbit_eV_per_atom": -1.047, "band_gap_with_spin_orbit_eV": 0.78, "dimensions_of_bonding": 3, "is_polar": false, "nearest_neighbours_Å": {"Ir–O": 1.91, "Tl–O": 2.45, "Cs–O": 2.98}, "neighbours": {"Cs": "6 O (2 at 2.98, 2 at 3.11 and 2 at 3.35 Å)", "Tl": "4 O (2 at 2.45 and 2 at 2.78 Å, the nearest two 66° apart) [TlO₄, all to one side, with angles of 66, 84, 87 and 132°]", "Ir": "4 O at 1.91 Å [IrO₄ square]", "O": "1 Ir at 1.91 Å, 2 Tl at 2.45 and 2.78 Å and 3 Cs (1 at 2.98, 1 at 3.11 and 1 at 3.35 Å)"}, "shortest_distances_of_other_pairs_Å": {"Tl–Ir": 3.26, "Tl–Tl": 3.42, "Cs–Tl": 3.61, "Cs–Ir": 3.75, "Cs–Cs": 3.97}, "lowest_mixture_of_other_formulas": [{"formula": "Cs3IrO4", "space_group": "I4/mmm", "share_of_atoms": 0.593, "formation_energy_eV_per_atom": -1.419, "structure_is_from": "Alexandria"}, {"formula": "Tl2O", "space_group": "R-3m", "share_of_atoms": 0.312, "formation_energy_eV_per_atom": -0.68, "structure_is_from": "the Materials Project"}, {"formula": "Tl8Ir8O25", "space_group": "R3m", "share_of_atoms": 0.072, "formation_energy_eV_per_atom": -0.974, "structure_is_by_analogy": true}, {"formula": "Ir", "share_of_atoms": 0.023}], "energy_above_that_mixture_meV_per_atom": 51}, "notes_on_the_results": {"notes": ["Through its 4 O, Tl shares edges with 2 Tl and 1 Ir, and corners with 2 Ir. Through its 4 O, Ir shares edges with 2 Tl, and corners with 4 Tl. That count leaves out Cs."], "on_the_method": {"known_error": "On compounds with a large volume per atom in our tests, it missed measured formation enthalpies by 0.06 eV per atom and volumes by 1.7% on average. Its competing phases and elements may have used any of our builds. Put on one zero, their energies agreed within 0.13 meV per atom in nine of ten, but about one magnetic run in fifty ended in another state."}}, "run_times": {"relaxation_and_ground_state": ["Our DFT code, r²SCAN+rVV10 single point, 4 runs (9 atoms): from 10 s (96 k-points, light settings) to 20 s (48 k-points, spin-polarised) on 4 vCPUs (Intel Xeon), summing to 62 s.", "Our DFT code, r²SCAN+rVV10 single point, 17 runs (spin-polarised): from 6 s (9 atoms, 128 k-points, light settings) to 33 s (18 atoms, 96 k-points) on 16 vCPUs, summing to 4.7 min.", "Our DFT code, r²SCAN+rVV10 relaxation (9 atoms, 96 k-points, spin-polarised, 6 steps): 18 s on 16 vCPUs (Intel Xeon).", "Our DFT code, r²SCAN+rVV10 single point with band energies, 3 runs (18 atoms, spin-polarised): from 15 s (36 k-points, bands at 9 k-points) to 45 s (96 k-points, bands at 121 k-points) on 16 vCPUs (Intel Xeon), summing to 82 s.", "Our DFT code, r²SCAN+rVV10+SOC single point with band energies, 2 runs (18 atoms, 36 k-points): 61 s (bands at 9 k-points) and 61 s (with a search for the band edges over many further k-points) on 16 vCPUs (Intel Xeon).", "Together these used 2.3 vCPU-hours."]}}